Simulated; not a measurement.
{"formula": "Ag2SbCl8", "space_group": "C2/m", "property": "optical response and colour of a metal", "method": {"name": "r²SCAN+rVV10", "program": "dft", "known_error": "In our tests on 21 metals, its reflectance near 633 nm missed the measured one by 4 percentage points in the median, but by 19 to 28 in copper, TiN and AuAl₂, and in an earlier test by 38 in VN."}, "notes": ["The spectrum is that of independent particles, without local fields or spin–orbit coupling. The free electrons' damping isn't calculated, but taken as 0.1 eV. The transitions between bands are smeared by 0.1 eV, and their lifetimes, which would smooth peaks and dips, are left out.", "A reflectance is a flat surface's at normal incidence, and the colour is that of its mirror reflection in daylight. They and ε are means over polarisations. The film is free-standing and has that mean ε, and the sunlight is AM1.5G. The sphere is far smaller than the wavelength, and a value for a range is a mean over photon energy.", "The lowest plasmon is taken as the first energy at which ε₁ rises through zero with an ε₂ under 2, or under 5 if that zero is sharp. The strongest peak of energy loss can lie far higher."], "caution": "Some of these results are doubtful; see the notes after them.", "structure": {"cell": {"a": 9.989, "b": 9.627, "c": 6.175, "beta": 105.05}, "sites": [["Ag", "4i", 0.3254, 0, 0.477], ["Sb", "2a", 0, 0, 0], ["Cl", "4i", 0.1516, 0, 0.7564], ["Cl", "4i", 0.4726, 0, 0.2063], ["Cl", "8j", 0.1422, 0.1776, 0.2269]], "relaxed_in": "r²SCAN+rVV10", "starting_structure": "a calculated one from the Alexandria database"}, "values": {"unscreened_plasma_energy_of_free_electrons_eV": 1.44, "least_unscreened_plasma_energy_over_polarisations_eV": 0.08, "polarisation_of_plasmon_and_onset": "in the direction in which the crystal conducts best", "lowest_plasmon_eV": 0.6, "interband_onset_eV": 0.6, "width_of_clear_window_above_plasmon_eV": 0.0, "reflectance_percent": {"450 nm": 11, "550 nm": 19, "633 nm": 26, "650 nm": 26}, "permittivity_at_633_nm": {"ε1": 1.2, "ε2": 2.2}, "interband_ε2": {"0.5 eV": 0.03, "0.75 eV": 4.5, "1 eV": 9.7, "1.25 eV": 4.1, "1.5 eV": 1.6, "2 eV": 1.8, "3 eV": 1.5, "5 eV": 1.2}, "colour_CIELAB": {"L*": 53, "a*": 4, "b*": 19, "C*": 19}, "sunlight_absorbed_by_an_opaque_piece_percent": 77, "daylight_through_a_10_nm_film_percent": 85, "width_of_hyperbolic_range_eV": 0.34, "absorption_of_a_small_sphere_in_water_um2_per_um3": {"400 to 700 nm": 15, "700 to 1350 nm": 6.3}, "mean_interband_ε2_from_800_to_2500_nm": 4.5}, "ground_state": {"method": "r²SCAN+rVV10", "program": "dft", "energy_above_hull_meV_per_atom": 79, "magnetic_order": "none"}, "notes_on_the_results": {"notes": ["The free electrons' plasma energy is 1.44 eV (2.5 along c, 0.2 perpendicular to the bc plane and 0.1 along b). The plasmon is given for light polarised in the direction in which the crystal conducts best. With the transitions between bands, the lowest plasmon lies at 0.60 eV, where that polarisation's ε₁ rises through zero and ε₂, with the free electrons' part, is 3.8. With such a loss a zero counts only if its width is under a fifth of its energy, and this one's width is 0.08 eV, which depends on the assumed damping.", "Up to 8 eV, the mean ε₂ of the transitions between bands has local peaks of 9.8 at 1.0 eV, 4.2 at 1.8 eV, 2.1 at 5.8 eV and 5.4 at 6.6 eV. For light polarised in the direction in which the crystal conducts best, the ε₂ of the transitions between bands first reaches 1 at 0.60 eV. It stays under 1 from the plasmon up to 0.60 eV, which is a clear window of 0.00 eV, less than the transitions are smeared by.", "At 633 nm, by axis, ε is −4.0 + 4.3i at 32° from c, 3.7 + 0.65i along b and 3.8 + 1.6i at 47° from a. Depending on the polarisation, the reflectance runs from 10 to 56%, a contrast of 45 points by the unrounded values.", "Between 0.5 and 5 eV, a small sphere of it in water absorbs with its most prominent peak at 2.08 eV, where its cross-section for each volume is 29 μm² per μm³ and ε is −2.7 + 2.5i for the polarisation that absorbs most. The sphere's plasmon needs ε₁ near −3.5 and a small ε₂.", "From 0.3 eV, the lowest energy that is looked at, to 0.64 eV the crystal is hyperbolic: ε₁ is negative for one polarisation and positive for another, and in both larger in size than ε₂. The loss matters least at 0.42 eV, where ε is −21 + 7.7i nearly perpendicular to the ab plane and 4.0 + 0.01i along b. Its upper end is set by the negative ε₁, and just beyond it ε is −1.9 + 2.1i at 35° from c.", "Local fields would change ε most for light polarised perpendicular to its layers. Its free electrons move almost only along one direction. Such a metal often opens a gap by a Peierls distortion, which needs a larger cell or less symmetry than the relaxation allows.", "The remaining notes are on the crystal's structure and ground state.", "The ground state's Fermi level lies about 0.5 eV below a gap of about 0.4 eV, with 1 hole between them for every 11 atoms.", "By the formula's charges, there are holes on its Ag or its anions, which r²SCAN+rVV10 may spread too far. So the real crystal may have moments or a gap, as most other salts with such holes do in our calculations."]}, "run_times": {"this_property": ["r²SCAN+rVV10 single point with independent-particle optics (11 atoms, 240 k-points, 120-point k-mesh for the optics, 134 bands, k·p interpolation between the k-points): 31 s on 16 vCPUs (Intel Xeon)."]}}